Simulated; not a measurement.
{"formula": "YRuSi2", "space_group": "P2_1/m", "property": "optical response and colour of a metal", "method": {"name": "r²SCAN", "program": "dft", "known_error": "In our tests on 21 metals, its reflectance near 633 nm missed the measured one by 4 percentage points in the median, but by 19 to 28 in copper, TiN and AuAl₂, and in an earlier test by 38 in VN."}, "notes": ["The spectrum is that of independent particles, without local fields or spin–orbit coupling. The free electrons' damping isn't calculated, but taken as 0.1 eV. The transitions between bands are smeared by 0.1 eV, and their lifetimes, which would smooth peaks and dips, are left out.", "A reflectance is a flat surface's at normal incidence, and the colour is that of its mirror reflection in daylight. They and ε are means over polarisations. The film is free-standing and has that mean ε, and the sunlight is AM1.5G. The sphere is far smaller than the wavelength, and a value for a range is a mean over photon energy. The dip is the lowest clear local minimum from 390 to 750 nm, and its place is only rough.", "The lowest plasmon is taken as the first energy at which ε₁ rises through zero with an ε₂ under 2, or under 5 if that zero is sharp. The strongest peak of energy loss can lie far higher. Over 8 eV ε₁ often grazes zero, so the plasmon can be many eV wide, and another zero could have counted. Its energy hasn't been tested against measurement."], "structure": {"cell": {"a": 4.412, "b": 4.004, "c": 8.159, "beta": 101.67}, "sites": [["Y", "2e", 0.0834, 0.25, 0.2017], ["Ru", "2e", 0.3832, 0.25, 0.6148], ["Si", "2e", 0.4663, 0.25, 0.909], ["Si", "2e", 0.8354, 0.25, 0.5093]], "relaxed_in": "r²SCAN", "starting_structure": "a calculated one, made by putting other elements into a structure from the Materials Project or the Crystallography Open Database and relaxing it with the learned potential PET-OMat"}, "values": {"unscreened_plasma_energy_of_free_electrons_eV": 3.79, "least_unscreened_plasma_energy_over_polarisations_eV": 2.88, "polarisation_of_plasmon_and_onset": "in the direction in which the crystal conducts best", "lowest_plasmon_eV": 17.96, "interband_onset_eV": null, "reflectance_percent": {"450 nm": 40, "550 nm": 42, "633 nm": 41, "650 nm": 42}, "permittivity_at_633_nm": {"ε1": 5.0, "ε2": 13}, "dip_in_reflectance": {"wavelength_nm": 440, "reflectance_percent": 39}, "interband_ε2": {"0.5 eV": 38, "0.75 eV": 27, "1 eV": 16, "1.25 eV": 16, "1.5 eV": 15, "2 eV": 12, "3 eV": 14, "5 eV": 9.6}, "colour_CIELAB": {"L*": 70, "a*": -2, "b*": 1, "C*": 2}, "sunlight_absorbed_by_an_opaque_piece_percent": 52, "daylight_through_a_10_nm_film_percent": 32, "width_of_hyperbolic_range_eV": 0.0, "absorption_of_a_small_sphere_in_water_um2_per_um3": {"400 to 700 nm": 13, "700 to 1350 nm": 7.5}, "mean_interband_ε2_from_800_to_2500_nm": 21}, "ground_state": {"method": "r²SCAN", "program": "dft", "energy_above_hull_meV_per_atom": 0, "magnetic_order": "none"}, "notes_on_the_results": {"notes": ["The free electrons' plasma energy is 3.79 eV (4.3 along b, 4.0 perpendicular to the bc plane and 2.9 along c). The plasmon is given for light polarised in the direction in which the crystal conducts best. That polarisation's ε₁ first rises through zero at 1.20 eV, but with an ε₂ of 17 that is too damped to count as a plasmon. The lowest zero that is sharp, or has little loss, is the plasmon at 17.96 eV.", "For light polarised in the direction in which the crystal conducts best, the ε₂ of the transitions between bands is already over 1 at 0.3 eV, the lowest energy that is looked at, so no onset is given. A clear window, in which it stays under 1 just above the plasmon, is looked for only where the plasmon lies under 5 eV.", "At 633 nm, depending on the polarisation, the reflectance runs from 38 to 44%, a contrast of 6 points.", "The absorption of a small sphere of it in water has no strong, clear peak between 0.5 and 5 eV, but rises to 48 μm² per μm³ by 5 eV. The sphere's plasmon needs ε₁ near −3.5 and a small ε₂.", "From 4.38 eV to 6.64 eV, ε₁ is negative for one polarisation and positive for another, and that is the widest of several such stretches. But to count as hyperbolic it has to be larger in size than ε₂ in both, and no such range is 0.05 eV wide. Within that stretch it comes nearest at 5.19 eV, where ε is −1.6 + 9.6i nearly perpendicular to the ab plane and 1.6 + 9.4i at 3° from a."]}, "run_times": {"this_property": ["r²SCAN single point with independent-particle optics (8 atoms, 450 k-points, 62 empty bands, k·p interpolation between the k-points): 32 min on 4 vCPUs (AMD EPYC)."]}}